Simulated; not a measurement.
{"formula": "KCa(NH2)3", "space_group": "P2_1/c", "property": "large polarons", "method": {"name": "r²SCAN, by Fröhlich's model and Feynman's solution of it, from the band masses, the Born charges and the vibrations at Γ", "program": "dft", "known_error": "In our tests on six simple semiconductors and halides, the electrons' coupling lay within 20% of the value that follows from measurements in five (listed by Devreese, arXiv:cond-mat/0004497) and was half of it in CuCl (whose measured phonon we took from memory), and holes, edges of d or f bands and compounds of Pb, Bi or Po weren't tested."}, "notes": ["Masses are in electron masses, at the polar phonons' energy from each band edge, and α is the Fröhlich coupling. The model leaves out short-range forces, which can trap a carrier whatever its α.", "Here k is in the reciprocal vectors of the cell that is given.", "The remaining notes are on the crystal's structure and ground state.", "The gap in r²SCAN is typically 20 to 30% too narrow, by our tests."], "caution": "Some of these results are doubtful; see the notes after them.", "structure": {"cell": {"a": 6.638, "b": 11.503, "c": 6.643, "beta": 107.51}, "sites": [["K", "4e", 0.2485, 0.088, 0.1132], ["Ca", "4e", 0.3389, 0.7382, 0.5857], ["N", "4e", 0.0917, 0.6644, 0.7643], ["N", "4e", 0.303, 0.5895, 0.3132], ["N", "4e", 0.4011, 0.1711, 0.567], ["H", "4e", 0.0557, 0.5921, 0.8355], ["H", "4e", 0.0462, 0.2106, 0.7732], ["H", "4e", 0.1453, 0.5902, 0.2318], ["H", "4e", 0.2477, 0.1626, 0.5658], ["H", "4e", 0.3457, 0.5088, 0.2773], ["H", "4e", 0.4468, 0.0863, 0.5638]], "relaxed_in": "r²SCAN", "starting_structure": "a calculated one from the Materials Project"}, "values": {"electron_frohlich_coupling": 3.5, "electron_polaron_binding_meV": 142, "electron_polaron_mass_m_e": 1.0, "hole_frohlich_coupling": 8.49, "hole_polaron_binding_meV": null, "hole_polaron_mass_m_e": null, "mean_longitudinal_polar_phonon_meV": 39}, "ground_state": {"method": "r²SCAN", "program": "dft", "energy_above_hull_meV_per_atom": 0, "magnetic_order": "none"}, "notes_on_the_results": {"notes": ["ε∞ is 2.72 and ε₀ is 9.01, and 1/ε∞ − 1/ε₀, as a mean over directions, is 0.256. The longitudinal polar modes that screen most lie between 13 and 76 meV. One mean stands for them only roughly.", "Electrons, at Γ: the conductivity mass is 0.48, and α uses ⟨√m⟩² = 0.48. Summed over the polar modes, α is 3.50, and with a mean phonon of 38 meV the length √(ħ/2mω) is 14.4 Å. The polaron is bound by 142 meV, and its mass is 1.0.", "Holes, at the zone-boundary point k = (0.5, 0, 0): the conductivity mass is 2.1, and α uses ⟨√m⟩² = 2.7. Summed over the polar modes, α is 8.49, and with a mean phonon of 37 meV the length √(ħ/2mω) is 6.1 Å. The polaron is bound by 394 meV, and its mass is 380. With the band's anisotropy, the coupling is taken to add to the polaron's mass as α = 11.01 would in a round band. By direction and band, the masses run from about 0.90 to 8.6 or more, so one mass stands for them only roughly. The polaron's binding and mass count as no value, since so strongly coupled a carrier may well trap itself and hop, which a large polaron's model doesn't describe.", "The lowest vibration at Γ, at 37 cm⁻¹, is too near zero to tell whether the crystal would distort."]}, "run_times": {"this_property": ["r²SCAN DFPT Γ-point phonons, permittivity and Born charges with their ground state (44 atoms, 32 k-points, further k-points of its own for the field's response): 4.3 min on 16 vCPUs (Intel Xeon).", "r²SCAN single point with band energies, 2 runs (44 atoms, 18 k-points, bands at 105 k-points): 15 to 22 s each on 16 vCPUs (AMD EPYC).", "Together these used 79 vCPU-minutes."]}}